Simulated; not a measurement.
{"formula": "LiMg(NH3)2(BH4)3", "space_group": "P6_3/m", "property": "effective masses", "method": {"name": "r²SCAN without spin–orbit coupling or phonons, as the bare bands' conductivity masses, averaged over each edge's carriers at 300 K", "program": "The DFT code and BoltzTraP2 26.3.1", "known_error": "We have no test on bands as narrow as its holes', whose masses depend strongly on the functional, and whose real carriers often hop as small polarons, while in our tests the electrons' masses of 12 semiconductors were 8% off HSE06's."}, "notes": ["A carrier's mass is the harmonic mean over directions.", "The distance to the next band is the least at one k-point, among the states within 0.1 eV of the edge.", "A density-of-states mass gives the effective density of states at 300 K, and can lie under the conductivity mass where a band isn't parabolic.", "The remaining notes are on the crystal's structure and ground state.", "The gap in r²SCAN is typically 20 to 30% too narrow, by our tests."], "structure": {"cell": {"a": 7.778, "c": 7.845}, "sites": [["Li", "2b", 0, 0, 0], ["Mg", "2c", "1/3", "2/3", 0.25], ["B", "6h", 0.0567, 0.3061, 0.25], ["N", "4f", "1/3", "2/3", 0.5205], ["H", "6h", 0.0313, 0.4496, 0.25], ["H", "6h", 0.1247, 0.7674, 0.25], ["H", "12i", 0.0221, 0.7881, 0.6216], ["H", "12i", 0.227, 0.6921, 0.5698]], "relaxed_in": "r²SCAN", "starting_structure": "a calculated one from the Open Quantum Materials Database"}, "values": {"electron_mass_mₑ": 0.86, "electron_masses_by_direction_mₑ": {"in the ab plane": 0.84, "along c": 0.88}, "electron_density_of_states_mass_mₑ": 0.82, "effective_density_of_conduction_states_at_300_K_per_cm3": 1.9e+19, "conduction_bottom_at": "Γ", "distance_to_the_next_conduction_band_eV": 0.18, "hole_mass_mₑ": 4.6, "hole_masses_by_direction_mₑ": {"in the ab plane": 4.5, "along c": 5.1}, "hole_density_of_states_mass_mₑ": 4.1, "effective_density_of_valence_states_at_300_K_per_cm3": 2.1e+20, "valence_top_at": "Γ", "distance_to_the_next_valence_band_eV": 0.02}, "ground_state": {"method": "r²SCAN", "program": "dft", "energy_above_hull_meV_per_atom": 0, "magnetic_order": "none"}, "notes_on_the_results": {"notes": ["The remaining notes are on the crystal's structure and ground state.", "The crystal's relaxation began in space group P6_3 with 50 atoms in the primitive cell, and ended within 0.03 Å of the higher symmetry of space group P6_3/m."]}, "run_times": {"this_property": ["r²SCAN single point with band energies, 5 runs (50 atoms, 3×3×3 k-mesh): from 8 s (bands at 24 k-points) to 33 s (bands at 320 k-points) on 16 vCPUs (AMD EPYC), summing to 95 s.", "BoltzTraP2, band interpolation and Boltzmann transport (50 atoms, 11 bands, 129 irreducible k-points): 4 s on 4 vCPUs (AMD EPYC).", "Together these used 26 vCPU-minutes."]}}